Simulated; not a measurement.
{"formula": "InBi4", "space_group": "C2/m", "property": "relaxed structure and formation energy", "method": {"name": "r²SCAN+rVV10", "program": "dft"}, "notes": ["The values with spin–orbit coupling rest on a further run, with no atom moved. All the others leave it out.", "The hull is built from a list of measured and predicted phases of these elements, in the same method. Most of those were relaxed by a learned potential and then loosely by DFT, which in a few left the potential's cell as it was.", "Without spin–orbit coupling, which lowers free atoms of Tl, Pb, Bi and Po, the cohesive energy is too high.", "A label such as Bi1 counts that element's sites, in the structure's order.", "The formation energy is relative to fcc In and rhombohedral Bi.", "Our list of phases has no other structure of this formula, so none was compared."], "caution": "Some of these results are doubtful; see the notes after them.", "values": {"formation_energy_eV_per_atom": 0.09, "energy_above_hull_meV_per_atom": 105, "cohesive_energy_eV_per_atom": 2.48, "band_gap_eV": 0.0, "states_at_fermi_level_per_eV_per_atom": null, "unenhanced_sommerfeld_coefficient_mJ_per_K2_per_mol_of_atoms": null, "density_g_per_cm3": 9.39, "volume_Å3_per_atom": 33.61, "magnetic_order": "none", "formation_energy_with_spin_orbit_eV_per_atom": 0.087, "band_gap_with_spin_orbit_eV": 0.0, "states_at_fermi_level_with_spin_orbit_per_eV_per_atom": null, "dimensions_of_bonding": 3, "is_polar": false, "nearest_neighbours_Å": {"Bi–Bi": 3.06, "In–Bi": 3.12}, "neighbours": {"In": "6 Bi (2 at 3.12, 2 at 3.24 and 2 at 3.37 Å) and 2 In at 3.44 Å", "Bi1": "6 Bi at 3.21 to 3.29 Å [octahedron, angles 82 to 102°]", "Bi2": "3 Bi (1 at 3.06 and 2 at 3.30 Å) and 4 In (2 at 3.12 and 2 at 3.37 Å)", "Bi3": "5 Bi at 3.21 to 3.30 Å and 1 In at 3.24 Å"}, "lowest_mixture_of_other_formulas": [{"formula": "Bi", "share_of_atoms": 0.6}, {"formula": "InBi", "space_group": "F-43m", "share_of_atoms": 0.4, "formation_energy_eV_per_atom": -0.04, "structure_is_from": "the Materials Project"}], "energy_above_that_mixture_meV_per_atom": 105}, "structure": {"cell": {"a": 6.491, "b": 9.763, "c": 10.959, "beta": 104.56}, "sites": [["In", "4g", 0, 0.1924, 0], ["Bi", "4i", 0.2567, 0, 0.5093], ["Bi", "4i", 0.2964, 0, 0.8929], ["Bi", "8j", 0.175, 0.2456, 0.2998]], "relaxed_in": "r²SCAN+rVV10", "before_relaxation": {"source": "a calculated one from the Alexandria database", "space_group": "C2/m", "cell": {"a": 6.305, "b": 9.21, "c": 11.429, "beta": 96.08}, "sites": [["In", "4g", 0, 0.1759, 0], ["Bi", "4i", 0.2577, 0, 0.5345], ["Bi", "4i", 0.3616, 0, 0.8756], ["Bi", "8j", 0.2211, 0.1964, 0.2934]]}}, "notes_on_the_results": {"notes": ["DFT reaches this structure both by itself and after a learned potential has taken the relaxation's first steps. No distortion of lower symmetry was looked for, except any that an order of spins or orbitals brings, so the crystal may be unstable against one.", "The crystal's relaxation moved far from the starting structure.", "The InBi in the mixture lies 13 meV per atom below a measured form, which is in space group P4/nmm (COD 9008957).", "No moments survive from a start with parallel spins.", "No value is given for the states at the Fermi level or the Sommerfeld coefficient, since the k-mesh may be too coarse for them."], "on_the_method": {"known_error": "On compounds with a large volume per atom in our tests, it missed measured formation enthalpies by 0.06 eV per atom and volumes by 1.7% on average. Its competing phases and elements may have used any of our builds. Put on one zero, their energies agreed within 0.13 meV per atom in nine of ten, but about one magnetic run in fifty ended in another state."}}, "run_times": {"relaxation_and_ground_state": ["The learned potential PET-MAD, first guess at the structure, which DFT may not use (10 atoms): 21 s on 4 vCPUs (AMD EPYC).", "r²SCAN+rVV10 single point, 3 runs (10 atoms): from 10 s (96 k-points, light settings) to 34 s (32 k-points, spin-polarised) on 4 vCPUs (AMD EPYC), summing to 78 s.", "r²SCAN+rVV10 single point, 2 runs (10 atoms): 11 s (96 k-points, spin-polarised, light settings) and 14 s (288 k-points) on 16 vCPUs (AMD EPYC).", "r²SCAN+rVV10 relaxation, 4 runs (10 atoms): from 11 s (42 k-points, 7 steps) to 20 s (147 k-points, 11 steps) on 16 vCPUs (AMD EPYC), summing to 67 s.", "r²SCAN+rVV10 single point with band energies (10 atoms, 135 k-points, bands at 191 k-points): 18 s on 16 vCPUs (AMD EPYC).", "r²SCAN+rVV10 single point with density of states (10 atoms, 75 k-points, 600-point k-mesh for the density of states): 11 s on 16 vCPUs (AMD EPYC).", "r²SCAN+rVV10+SOC single point with density of states (10 atoms, 75 k-points, 600-point k-mesh for the density of states): 47 s on 16 vCPUs (AMD EPYC).", "Together these used 51 vCPU-minutes."]}}